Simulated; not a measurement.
{"formula": "VWSn", "space_group": "I4/mmm", "property": "relaxed structure and formation energy", "method": {"name": "r²SCAN", "program": "dft", "known_error": "On magnetic metals in our tests, it missed measured formation enthalpies by 0.08 eV per atom and volumes by 2% on average. Its competing phases and elements may have used any of our builds. Put on one zero, their energies agreed within 0.13 meV per atom in nine of ten, but about one magnetic run in fifty ended in another state."}, "notes": ["A learned potential took the relaxation's first steps, and DFT finished it. No distortion of lower symmetry was looked for, except any that an order of spins or orbitals brings, so the crystal may be unstable against one.", "The values with spin–orbit coupling rest on a further run, with no atom moved and the spins started along c. All the others leave it out.", "The hull is built from a list of measured and predicted phases of these elements, in the same method. Most of those were relaxed by a learned potential and then loosely by DFT, which in a few left the potential's cell as it was.", "In our tests the cohesive energies of 22 transition metals missed by 0.4 eV per atom on average, and a compound carries its elements' errors in proportion.", "The states at the Fermi level are averaged over about 0.1 eV.", "The formation energy is relative to bcc V, bcc W and grey Sn.", "Our list of phases has no other structure of this formula, so none was compared.", "r²SCAN puts grey tin, the reference for Sn, about 0.1 eV per atom too far below white tin, the metal (against the real difference in Mehl et al., arXiv:2010.07168). So a metal's formation energy can be about 0.1 eV too high for each Sn atom, as our fit to measured intermetallics also finds, with a wide scatter. That changes its energy above the hull only where elemental Sn is a competing phase.", "r²SCAN can give a metal moments that are too large, or that the real one lacks, and can choose the wrong order."], "structure": {"cell": {"a": 3.181, "c": 21.312}, "sites": [["V", "4e", 0, 0, 0.1471], ["W", "4e", 0, 0, 0.2874], ["Sn", "4e", 0, 0, 0.4324]], "relaxed_in": "r²SCAN", "before_relaxation": {"source": "a calculated one from the Alexandria database", "space_group": "I4/mmm", "cell": {"a": 3.193, "c": 21.47}, "sites": [["V", "4e", 0, 0, 0.1476], ["W", "4e", 0, 0, 0.2872], ["Sn", "4e", 0, 0, 0.4323]]}}, "values": {"formation_energy_eV_per_atom": -0.011, "energy_above_hull_meV_per_atom": 87, "cohesive_energy_eV_per_atom": 5.31, "band_gap_eV": 0.0, "states_at_fermi_level_per_eV_per_atom": 0.53, "unenhanced_sommerfeld_coefficient_mJ_per_K2_per_mol_of_atoms": 1.25, "density_g_per_cm3": 10.88, "volume_Å3_per_atom": 17.98, "magnetic_order": "ferromagnetic", "kind_of_order_is_decided_in_this_method": true, "net_moment_μB_per_formula_unit": 0.79, "formation_energy_with_spin_orbit_eV_per_atom": -0.001, "band_gap_with_spin_orbit_eV": 0.0, "states_at_fermi_level_with_spin_orbit_per_eV_per_atom": 0.54, "dimensions_of_bonding": 3, "is_polar": false, "nearest_neighbours_Å": {"V–W": 2.65, "V–Sn": 2.82}, "neighbours": {"V": "5 W (4 at 2.65 and 1 at 2.99 Å), 4 Sn at 2.82 Å and 4 V at 3.18 Å", "W": "5 V (4 at 2.65 and 1 at 2.99 Å), 8 W (4 at 2.76 and 4 at 3.18 Å) and 1 Sn at 3.09 Å", "Sn": "4 V at 2.82 Å, 5 Sn (1 at 2.88 and 4 at 3.18 Å) and 1 W at 3.09 Å"}, "lowest_mixture_of_other_formulas": [{"formula": "V2W7", "space_group": "P-3m1", "share_of_atoms": 0.429, "formation_energy_eV_per_atom": -0.087, "structure_is_by_analogy": true}, {"formula": "V2Sn", "space_group": "I4/mmm", "share_of_atoms": 0.357, "formation_energy_eV_per_atom": -0.17, "structure_is_from": "OQMD"}, {"formula": "Sn", "share_of_atoms": 0.214}], "energy_above_that_mixture_meV_per_atom": 87}, "run_times": {"relaxation_and_ground_state": ["The learned potential PET-OMat, first guess at the structure, which DFT may not use (6 atoms): 8 s on 4 vCPUs (AMD EPYC).", "r²SCAN single point, 8 runs: from 6 s (6 atoms, 288 k-points, light settings) to 22 s (6 atoms, 1,024 k-points, spin-polarised) on 4 vCPUs (Intel Xeon), summing to 1.8 min.", "r²SCAN single point, 4 runs (spin-polarised): from 11 s (6 atoms, 1,600 k-points) to 87 s (24 atoms, 400 k-points) on 16 vCPUs (Intel Xeon), summing to 3.3 min.", "r²SCAN relaxation, 3 runs (spin-polarised, 5 steps): from 8 s (6 atoms, 400 k-points) to 52 s (24 atoms, 96 k-points) on 16 vCPUs, summing to 71 s.", "r²SCAN single point, 3 runs (spin-polarised, light settings): from 77 s (12 atoms, 144 k-points) to 2.2 min (6 atoms, 288 k-points) on 4 vCPUs (Intel Xeon), summing to 4.9 min.", "r²SCAN single point, 3 runs (spin-polarised, light settings): from 58 s (24 atoms, 144 k-points) to 76 s (12 atoms, 196 k-points) on 16 vCPUs (Intel Xeon), summing to 3.4 min.", "r²SCAN single point with band energies (6 atoms, 1,600 k-points, bands at 198 k-points, spin-polarised): 23 s on 16 vCPUs (Intel Xeon).", "r²SCAN single point with density of states (6 atoms, 243 k-points, 1,944-point k-mesh for the density of states, spin-polarised): 8 s on 16 vCPUs (Intel Xeon).", "r²SCAN+SOC single point with density of states (6 atoms, 243 k-points, 1,944-point k-mesh for the density of states): 21 s on 16 vCPUs (Intel Xeon).", "Together these used 2.8 vCPU-hours."]}}